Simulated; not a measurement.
{"material": "amorphous C₃₈Si₃₂H₃₀ at 2.002 g/cm³", "family": "covalent amorphous films", "design": {"base": "C", "second": "H", "second_percent": 30, "third": "Si", "third_percent": 32, "fourth": null, "fourth_percent": 0, "packing": 85}, "nominal_atomic_percent": {"C": 38.0, "H": 30.0, "Si": 32.0}, "method": "One cell of this glass, which learned potentials quenched from the melt and DFT then relaxed. One cell's values scatter about the glass's. Springs hindered gas molecules from forming while it was hot, and where there is Si they also hinder any O from bonding to C or H. The density is an input. So fast a quench leaves far more dangling bonds than a real film has, and the composition may really crystallise or unmix. VASP then calculated the cells in r²SCAN+rVV10 at one k-point, without spin. A cell counts as relaxed if no force is over 0.15 eV/Å. A learned potential proposes how the ions follow a strain or a field, and directions in which it slides are pinned. That can leave one cell's modulus a fifth too high. The moduli are Voigt's averages, an upper bound. Neighbours are counted within 0.4 Å of the sum of their covalent radii but not across four-membered rings, and their means are over the atoms other than hydrogen. The mean bond length averages each kind of bond's median, and leaves out bonds to hydrogen. The formation energy is from the elements' crystals and molecules, whose runs had their own cutoff and k-meshes, with no correction. The electrons' responses are plain r²SCAN's. The spectrum is of independent electrons on a finer mesh, with the empty bands raised by HSE06's shift. The index is at 633 nm, from ε∞ in a finite field, with that spectrum's dispersion. A defect's absorption can pull a cell's index below √ε∞.", "check_against_measurements": {"summary": "Against measurements on deposited films, at their measured densities, this method's mean error, and its root-mean-square error in a change, were: Young's modulus 15% high and 31% (9 cases, and 4 with no value); index 31% high and 76% (10 cases, and 7 with no value); dielectric constant κ 4% low and 23% (13 cases, and 1 with no value). Over amorphous materials of all sorts, they were 1% high and 2% for 50 bond lengths, and 1% high and 13% for 53 coordination numbers. The index did no better than predicting no change. No formation energy or thermal conductivity was compared.", "properties": {"Young's modulus": {"bar": "missed, with an error in a change of 31%, against a bar of 22% and 143% for predicting no change", "least_change_taken_as_resolved": "37%"}, "dielectric constant κ": {"bar": "missed, with an error in a change of 23%, against a bar of 15% and 40% for predicting no change", "least_change_taken_as_resolved": "27%"}, "mean bond length": {"bar": "missed, with an error in a change of 2.7% among films, against a bar of 2% and 22% for predicting no change", "least_change_taken_as_resolved": "4%"}, "mean coordination number": {"bar": "missed, with an error in a change of 13% (15% among films), against a bar of 10% and 69% for predicting no change", "least_change_taken_as_resolved": "17%"}}, "failed": {"refractive index": "an error in a change of 76%, against a bar of 3.5% and 18% for predicting no change"}}, "atoms_in_the_cell": {"C": 48, "H": 38, "Si": 41}, "density_g_per_cm3": 2.002, "youngs_modulus_gpa": 121.701, "mean_coordination": 3.854, "mean_bond_length_angstrom": 1.882, "formation_energy_ev_per_atom": 0.109, "pressure_gpa": -2.273, "bulk_modulus_gpa": 69.164, "shear_modulus_gpa": 50.426, "electronic_dielectric_constant": 4.895, "hse06_gap_between_levels_at_gamma_ev": 1.474, "failures": [], "structure_from_the_learned_potential": {"cubic_cell_side_angstrom": 11.358, "positions_angstrom": {"C": [[4.881, 5.177, 7.597], [2.837, 11.107, 6.546], [9.485, 3.36, 7.335], [7.492, 6.851, 6.285], [5.309, 6.621, 3.761], [4.936, 10.076, 2.755], [10.817, 1.99, 9.886], [3.812, 5.963, 6.819], [7.067, 5.218, 0.73], [9.427, 9.985, 0.359], [7.142, 8.426, 1.616], [0.963, 3.361, 2.836], [0.032, 10.521, 8.359], [1.589, 10.726, 5.77], [7.334, 0.294, 8.951], [0.929, 4.682, 6.433], [5.216, 10.423, 7.811], [4.632, 2.153, 7.494], [6.784, 10.995, 0.603], [1.182, 7.889, 7.227], [6.993, 8.473, 9.788], [0.491, 8.033, 4.373], [9.391, 6.964, 0.171], [8.745, 0.648, 8.406], [2.722, 8.157, 2.44], [10.158, 11.258, 5.713], [3.555, 2.232, 4.863], [7.303, 1.243, 6.165], [8.208, 2.623, 10.514], [7.096, 2.789, 2.55], [7.799, 9.719, 6.896], [9.777, 3.944, 1.448], [3.39, 8.502, 5.582], [9.335, 11.002, 10.841], [0.527, 8.348, 10.338], [3.96, 3.708, 5.075], [8.307, 5.878, 3.169], [0.985, 1.876, 7.112], [8.613, 10.873, 3.325], [6.891, 4.254, 5.853], [10.245, 6.371, 7.83], [11.089, 6.988, 4.85], [6.435, 1.751, 2.528], [7.78, 5.456, 9.074], [0.137, 6.276, 2.131], [2.605, 5.784, 4.035], [9.717, 7.676, 8.348], [9.823, 2.609, 4.682]], "H": [[10.246, 10.185, 5.492], [1.585, 3.617, 9.211], [2.876, 2.042, 4.037], [5.789, 3.839, 10.133], [2.632, 10.866, 7.605], [5.263, 10.606, 5.249], [1.333, 9.033, 10.606], [6.142, 7.823, 9.523], [9.677, 8.285, 5.726], [0.902, 7.323, 10.41], [11.352, 8.784, 1.569], [4.441, 1.624, 4.627], [3.697, 8.223, 8.427], [3.106, 7.533, 1.62], [1.173, 4.493, 7.495], [1.503, 2.754, 3.549], [4.603, 4.919, 8.617], [11.145, 0.659, 3.227], [4.422, 2.493, 8.515], [4.471, 10.597, 8.601], [6.017, 5.233, 1.046], [2.156, 1.349, 9.551], [7.064, 9.61, 6.093], [0.065, 5.103, 10.93], [4.898, 8.966, 0.025], [4.419, 6.38, 6.005], [1.122, 2.972, 1.828], [7.669, 11.087, 3.837], [3.055, 10.177, 0.623], [9.863, 1.363, 1.073], [4.336, 4.258, 2.29], [6.818, 1.066, 5.196], [4.708, 10.429, 3.763], [6.759, 8.77, 4.272], [4.337, 0.873, 1.264], [2.306, 10.848, 2.752], [8.977, 9.977, 3.851], [1.567, 11.15, 4.762]], "Si": [[9.951, 0.746, 4.109], [6.745, 5.615, 7.357], [7.69, 0.701, 10.708], [3.216, 9.896, 2.067], [10.465, 8.496, 0.163], [10.309, 0.132, 9.381], [8.615, 0.005, 6.697], [5.189, 3.684, 6.478], [2.984, 1.587, 6.56], [7.181, 4.253, 10.442], [8.02, 4.313, 2.054], [10.561, 5.533, 0.7], [1.534, 8.894, 5.663], [4.273, 4.96, 3.597], [5.575, 0.256, 1.818], [8.461, 7.197, 9.71], [6.363, 9.184, 0.063], [8.115, 10.126, 1.654], [0.885, 7.892, 2.596], [11.122, 3.116, 6.317], [9.254, 2.341, 8.9], [8.676, 8.127, 6.786], [4.315, 10.053, 6.227], [1.225, 5.16, 3.084], [9.818, 2.516, 0.146], [0.181, 6.42, 6.595], [7.042, 5.989, 4.738], [2.656, 4.919, 5.711], [6.02, 0.853, 7.594], [8.228, 2.929, 5.908], [7.947, 6.782, 1.414], [0.286, 0.096, 6.827], [10.199, 5.937, 3.588], [10.495, 3.611, 3.242], [0.032, 8.732, 8.528], [6.853, 9.876, 8.469], [3.547, 7.415, 4.075], [9.205, 5.015, 7.996], [1.081, 2.223, 9.009], [5.989, 8.413, 3.063], [3.041, 7.593, 7.255]]}}, "structure_relaxed_by_dft": {"cubic_cell_side_angstrom": 11.358, "positions_angstrom": {"C": [[4.839, 5.163, 7.606], [2.854, 11.108, 6.523], [9.488, 3.353, 7.342], [7.399, 6.883, 6.302], [5.284, 6.625, 3.721], [4.937, 10.055, 2.758], [10.837, 2.004, 9.907], [3.795, 5.962, 6.795], [7.06, 5.203, 0.724], [9.463, 9.968, 0.382], [7.143, 8.425, 1.604], [0.96, 3.359, 2.918], [0.108, 10.544, 8.396], [1.587, 10.758, 5.746], [7.318, 0.301, 8.958], [0.903, 4.702, 6.366], [5.21, 10.412, 7.794], [4.611, 2.148, 7.493], [6.813, 10.996, 0.61], [1.181, 7.922, 7.202], [6.996, 8.478, 9.779], [0.46, 8.079, 4.355], [9.383, 6.948, 0.145], [8.773, 0.643, 8.434], [2.693, 8.169, 2.434], [10.165, 11.281, 5.747], [3.579, 2.205, 4.842], [7.303, 1.255, 6.192], [8.219, 2.626, 10.515], [7.111, 2.776, 2.594], [7.808, 9.739, 6.894], [9.773, 3.944, 1.467], [3.384, 8.507, 5.563], [9.379, 10.991, 10.86], [0.533, 8.3, 10.31], [3.951, 3.69, 5.061], [8.289, 5.883, 3.171], [0.999, 1.895, 7.118], [8.656, 10.823, 3.345], [6.867, 4.257, 5.887], [10.29, 6.349, 7.871], [11.049, 7.046, 4.85], [6.482, 1.714, 2.587], [7.768, 5.45, 9.057], [0.127, 6.281, 2.125], [2.597, 5.798, 4.007], [9.702, 7.692, 8.307], [9.795, 2.607, 4.686]], "H": [[10.262, 10.197, 5.556], [1.568, 3.68, 9.189], [2.931, 1.997, 3.988], [5.787, 3.829, 10.116], [2.653, 10.849, 7.583], [5.303, 10.557, 5.223], [1.374, 8.949, 10.575], [6.131, 7.842, 9.507], [9.597, 8.209, 5.647], [0.861, 7.251, 10.342], [0.008, 8.866, 1.601], [4.481, 1.589, 4.666], [3.694, 8.233, 8.402], [3.082, 7.543, 1.612], [1.152, 4.521, 7.435], [1.473, 2.864, 3.74], [4.532, 4.912, 8.624], [11.144, 0.673, 3.236], [4.406, 2.502, 8.512], [4.461, 10.6, 8.582], [6.001, 5.231, 1.018], [2.2, 1.429, 9.557], [7.064, 9.66, 6.093], [0.092, 5.076, 10.952], [4.892, 8.986, 0.015], [4.424, 6.385, 5.992], [1.16, 2.831, 1.983], [7.726, 10.94, 3.923], [3.074, 10.205, 0.61], [9.864, 1.363, 1.099], [4.278, 4.223, 2.268], [6.827, 1.083, 5.214], [4.688, 10.397, 3.769], [6.761, 8.731, 4.267], [4.38, 0.907, 1.299], [2.313, 10.876, 2.751], [9.108, 9.923, 3.811], [1.539, 11.21, 4.747]], "Si": [[9.946, 0.741, 4.129], [6.715, 5.61, 7.373], [7.708, 0.705, 10.698], [3.209, 9.906, 2.058], [10.475, 8.465, 0.117], [10.342, 0.124, 9.399], [8.613, 0.022, 6.723], [5.167, 3.673, 6.482], [2.976, 1.585, 6.553], [7.182, 4.246, 10.432], [8.005, 4.31, 2.061], [10.55, 5.534, 0.687], [1.536, 8.926, 5.641], [4.263, 4.955, 3.572], [5.6, 0.239, 1.84], [8.454, 7.195, 9.677], [6.366, 9.188, 0.055], [8.132, 10.112, 1.669], [0.845, 7.924, 2.569], [11.112, 3.119, 6.323], [9.272, 2.339, 8.906], [8.62, 8.121, 6.763], [4.322, 10.039, 6.205], [1.286, 5.162, 2.993], [9.831, 2.516, 0.155], [0.171, 6.453, 6.592], [7.001, 6.002, 4.768], [2.644, 4.912, 5.674], [6.013, 0.853, 7.598], [8.215, 2.937, 5.94], [7.942, 6.78, 1.396], [0.305, 0.11, 6.846], [10.169, 5.94, 3.6], [10.483, 3.63, 3.274], [0.02, 8.743, 8.511], [6.846, 9.876, 8.458], [3.521, 7.429, 4.054], [9.232, 5.014, 8.013], [1.092, 2.268, 9.017], [5.985, 8.396, 3.047], [3.036, 7.601, 7.224]]}}, "run_times": ["melt and quenches on learned NEPs in LAMMPS, and an anneal on PET-MAD-S 1.6, 6 runs (126 to 128 atoms): 6,171 to 7,157 s each on 4 vCPUs (AMD EPYC).", "r²SCAN+rVV10 relaxation in VASP, 6 runs (126 to 128 atoms): 416 to 8,361 s each on 16 vCPUs (AMD EPYC, Intel Xeon).", "r²SCAN response to a field in VASP, with no result, 3 runs: 87 to 117 s each on 16 vCPUs (AMD EPYC).", "r²SCAN+rVV10 elastic constants in VASP, 6 runs (126 to 128 atoms): 945 to 1,803 s each on 16 vCPUs (AMD EPYC, Intel Xeon).", "HSE06 levels in VASP, 4 runs (126 to 127 atoms): 116 to 2,087 s each on 16 vCPUs (AMD EPYC).", "r²SCAN optical spectrum in VASP, 4 runs (126 to 127 atoms): 496 to 953 s each on 16 vCPUs (AMD EPYC, Intel Xeon).", "r²SCAN response to a field in VASP (127 atoms): 1,743 s on 16 vCPUs (AMD EPYC).", "r²SCAN response to a field in VASP (again, by damped steps, as the Born charges had missed their sum rule) (127 atoms): 4,409 s on 16 vCPUs (AMD EPYC).", "r²SCAN+rVV10 force constants in VASP (127 atoms): 966 s on 16 vCPUs (AMD EPYC)."]}